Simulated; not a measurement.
{"formula": "KHF2", "space_group": "I4/mcm", "property": "point defect", "of": {"defect": "Cl on F's site"}, "method": {"name": "HSE06 supercell at one k-point, with the atoms held where r²SCAN left them after a search in PBEsol, and corrected for its size", "program": "VASP 6.6.1, with our DFT code for the band gap and the permittivities, and pydefect 0.10.1 for the correction"}, "notes": ["Charges from +2 to −2 were calculated, in a supercell of 64 atoms whose images lie 10.4 Å apart. There, at one mean-value k-point, away from Γ, VASP relaxed 15 defect structures with PBEsol, and then, with r²SCAN, the best at each charge that the defect held. A relaxation stops, often at its first step in the second functional, once it is predicted to gain under 4 meV more in the first or 8 meV in the second, and that gain is counted. One that runs out of steps may have up to 50 meV left. The size correction (after Kumagai and Oba) uses a static permittivity of 4.5 to 6.9 by axis.", "An electron that might trap itself beside it wasn't sought. Only the nearest neighbours are listed, so longer bonds may be left out.", "The remaining notes are on the crystal's structure and ground state.", "The gap of a halide in r²SCAN is typically 25 to 35% too narrow, by our tests."], "caution": "Some of these results are doubtful; see the notes after them.", "values": {"host_band_gap_eV": 9.4, "stable_charges": [2, 0], "transition_levels": [{"charges": "+2/0", "above_valence_band_eV": 1.92, "below_conduction_band_eV": 7.48}]}, "structure": {"cell": {"a": 5.615, "c": 6.731}, "sites": [["K", "4a", 0, 0, 0.25], ["H", "4d", 0, 0.5, 0], ["F", "8h", 0.1434, 0.6434, 0]], "relaxed_in": "r²SCAN", "starting_structure": "a measured one from the Crystallography Open Database"}, "ground_state": {"method": "r²SCAN", "program": "our DFT code", "energy_above_hull_meV_per_atom": 0, "magnetic_order": "none"}, "notes_on_the_results": {"notes": ["VASP then ran HSE06 on three of the defect's structures and on the perfect cell, with the atoms held. Those are the states that were stable in r²SCAN or might become so, and the hybrid hasn't tested any other charge. The valence-band top is the perfect cell's highest level, moved by r²SCAN's step from its k-point to the true top, and the gap of 9.4 eV is HSE06's by our DFT code.", "As the Fermi level rises through the gap, the defect's charge goes from +2 to 0. (+2/0) lies 1.92 eV above the valence-band top and 7.48 eV below the conduction-band bottom. It takes more than one electron at once (negative U), and there the charge +1 lies 0.24 eV higher. No negative state was found to be stable in the gap.", "Counting from the valence-band top, the study from r²SCAN's energies, in the same gap, has (+2/0) at 1.86 eV.", "At a charge of 0, it has 1 H at 1.61 Å, where F had 1 H at 1.14 Å. At a charge of +2, it has 1 H at 1.67 Å and 2 F at 1.83 to 1.86 Å, where F had 1 H at 1.14 Å, and lies 0.6 Å off the site, and 3 H atoms have moved 1.0 to 1.1 Å off their sites.", "At a charge of +2, HSE06 leaves a force of 0.9 eV/Å, net of any in the perfect cell, on an atom, so that state might gain up to some tenths of an eV by relaxing.", "In the study in r²SCAN, the last hole at a charge of +2 is bound hardly more deeply, if at all, than one that traps itself in the perfect crystal, which gains 2.24 eV with its self-interaction avoided. So it may belong or pass to the host, and that charge may not be stable. HSE06 often makes so wide a gap too narrow, by a few tenths of an eV or, in the widest, by over 2 eV, so levels may lie further from one edge or both than is given, and one just inside the true gap may be missed."], "on_the_method": {"known_error": "This sort of defect wasn't checked systematically, but donors' levels deeper than 0.1 eV were 0.3 eV from measured ones on average, and anion vacancies' 0.5 eV."}}, "run_times": {"this_property": ["Our DFT code, r²SCAN single point (8 atoms, 5×5×5 k-mesh): 5 s on 4 vCPUs (AMD EPYC).", "Our DFT code, HSE06 single point with band energies, 2 runs (8 atoms, 75 k-points): 11 s (bands at 1 k-point) and 13 s (bands at 2 k-points) on 16 vCPUs (AMD EPYC).", "Our DFT code, r²SCAN single point with band energies (8 atoms, 6×6×6 k-mesh, bands at 4 k-points): 6 s on 4 vCPUs (AMD EPYC).", "Our DFT code, r²SCAN DFPT Γ-point phonons, permittivity and Born charges with their ground state (8 atoms, 5×5×5 k-mesh, further k-points of its own for the field's response): 14 s on 16 vCPUs (AMD EPYC).", "pydefect, finite-size charge corrections, 17 runs: 2 to 3 s each on 4 vCPUs (AMD EPYC), summing to 41 s.", "Its runs, timed or not, include those on the perfect crystal, and the semilocal search for the defect's structures."]}}